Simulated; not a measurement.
{"formula": "RbOH", "space_group": "Cmc2_1", "property": "Seebeck coefficient against doping and temperature", "of": {"carriers": "holes"}, "method": {"name": "Boltzmann equation at a constant relaxation time, on r²SCAN's bands with spin–orbit coupling", "program": "The DFT code and BoltzTraP2 26.3.1", "known_error": "In our only tests with gaps over 1 eV in r²SCAN, on three oxides and TiCoSb, whose gaps reach 2.2 eV, it fell short of all 14 measured coefficients, typically by a third."}, "notes": ["BoltzTraP2 interpolated the bands from 141 k-points that symmetry leaves distinct, and misses further points near the edges by about 1 meV.", "Each mass is that of one parabolic band with as many holes and the same conductivity or Seebeck coefficient.", "While one sign of carrier conducts, the coefficient depends on how the relaxation time changes with energy, and not on its length. The second set of values has scattering in proportion to the density of states, which in doped crystals missed measurements by more, nearly always falling short, and sometimes had the wrong sign.", "Doping only moves the Fermi level in the static crystal's bands, which is crude at 10²¹ per cm³. Phonon drag and polarons are left out, and whether the crystal can be so doped or so heated isn't calculated.", "The remaining notes are on the crystal's structure and ground state.", "The gap in r²SCAN is typically 20 to 30% too narrow, by our tests."], "caution": "Some of these results are doubtful; see the notes after them.", "values": {"net_doping_per_cm3": [1e+18, 1e+19, 1e+20, 1e+21], "seebeck_coefficient_microvolt_per_K": {"300 K": [672, 474, 277, 96], "600 K": [776, 578, 381, 200], "900 K": [855, 657, 459, 270]}, "seebeck_coefficient_with_scattering_by_density_of_states_microvolt_per_K": {"300 K": [643, 445, 249, 62], "600 K": [714, 516, 318, 123], "900 K": [773, 575, 377, 181]}, "seebeck_coefficient_by_axis_microvolt_per_K": {"a": {"300 K": [672, 474, 277, 93], "600 K": [767, 569, 372, 188], "900 K": [843, 645, 447, 257]}, "b": {"300 K": [645, 447, 255, 168], "600 K": [897, 699, 504, 333], "900 K": [957, 759, 561, 365]}, "c": {"300 K": [672, 474, 277, 99], "600 K": [784, 586, 389, 210], "900 K": [864, 666, 469, 279]}}, "conductivity_over_relaxation_time_1e18_per_ohm_m_s": {"300 K": [0.0097, 0.097, 0.95, 8.2], "600 K": [0.0068, 0.068, 0.67, 5.9], "900 K": [0.0046, 0.046, 0.45, 4.2]}, "conductivity_over_relaxation_time_by_axis_1e18_per_ohm_m_s": {"a": {"300 K": [0.017, 0.17, 1.7, 14], "600 K": [0.012, 0.12, 1.1, 9.9], "900 K": [0.0073, 0.073, 0.72, 6.6]}, "b": {"300 K": [0.00026, 0.0026, 0.024, 0.17], "600 K": [0.00028, 0.0028, 0.028, 0.3], "900 K": [0.00032, 0.0032, 0.032, 0.33]}, "c": {"300 K": [0.012, 0.12, 1.2, 10], "600 K": [0.0087, 0.087, 0.86, 7.7], "900 K": [0.006, 0.06, 0.6, 5.6]}}, "fermi_level_below_the_valence_band_top_eV": {"300 K": [-0.15, -0.09, -0.02, 0.07], "600 K": [-0.35, -0.23, -0.11, 0.02], "900 K": [-0.6, -0.42, -0.24, -0.05]}, "conductivity_mass_in_electron_masses": {"300 K": [2.9, 2.9, 3.0, 3.4], "600 K": [4.1, 4.1, 4.2, 4.7], "900 K": [6.2, 6.2, 6.2, 6.7]}, "seebeck_mass_in_electron_masses": {"300 K": [4.0, 4.0, 3.9, 3.4], "600 K": [4.5, 4.5, 4.5, 4.8], "900 K": [5.5, 5.5, 5.5, 5.7]}, "highest_power_factor_over_relaxation_time_1e10_W_per_m_K2_s": {"300 K": 9.6, "600 K": 24, "900 K": 30}, "doping_at_that_power_factor_per_cm3": {"300 K": 4e+20, "600 K": 1e+21, "900 K": 1e+21}, "seebeck_coefficient_at_that_power_factor_microvolt_per_K": {"300 K": 168, "600 K": 200, "900 K": 270}, "gap_of_these_bands_eV": 4.33}, "structure": {"cell": {"a": 4.121, "b": 10.845, "c": 4.217}, "sites": [["Rb", "4a", 0, 0.1381, 0], ["O", "4a", 0, 0.3995, 0.0232], ["H", "4a", 0, 0.4656, 0.8678]], "relaxed_in": "r²SCAN", "starting_structure": "a calculated one from the Materials Project"}, "ground_state": {"method": "r²SCAN", "program": "dft", "energy_above_hull_meV_per_atom": 0, "magnetic_order": "none"}, "notes_on_the_results": {"notes": ["The bands have a gap of 4.33 eV, against a gap of 4.33 eV without spin–orbit coupling.", "Within 0.3 eV of their top, the valence bands have maxima at Γ (one valley), at Γ (one valley, 0.17 eV lower), at the zone-boundary point k = (0.5, 0.5, 0.5) (one valley, 0.21 eV lower) and at the zone-boundary point k = (0, 1, 0) (one valley, 0.28 eV lower). Here k is in the reciprocal axes of the conventional cell. Valleys with a barrier of under 15 meV between them count as one.", "The values without an axis are for grains of all orientations side by side. It can conduct under 5% as well along b as it does at best, so the coefficient there is of little use.", "The highest power factor is sought among the dopings of 10¹⁷ to 10²¹ per cm³ that give the coefficient the carriers' own sign, and leave the Fermi level within 0.5 eV of the gap. At 600 and 900 K it is still rising at one of those limits."]}, "run_times": {"this_property": ["r²SCAN+SOC single point with band energies, 2 runs (6 atoms, 120 k-points): 6 s (bands at 80 k-points) and 9 s (bands at 62 k-points) on 16 vCPUs (AMD EPYC).", "r²SCAN+SOC single point with band energies (6 atoms, 120 k-points, bands at 27 k-points): 10 s on 4 vCPUs (AMD EPYC).", "BoltzTraP2, band interpolation and Boltzmann transport (6 atoms, 10 bands, 141 irreducible k-points): 8 s on 4 vCPUs (AMD EPYC).", "BoltzTraP2, band interpolation and search for valleys (6 atoms, 10 bands, 141 irreducible k-points): 6 s on 4 vCPUs (AMD EPYC).", "Together these used 5.6 vCPU-minutes."]}}